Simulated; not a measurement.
{"formula": "ZrPd6Pt", "space_group": "P4/mmm", "property": "relaxed structure and formation energy", "method": {"name": "r²SCAN", "program": "dft", "known_error": "On alloys and other crystals with few anions or none in our tests, it missed measured formation enthalpies by 0.05 eV per atom and volumes by 1.5% on average. Its competing phases and elements may have used any of our builds. Put on one zero, their energies agreed within 0.13 meV per atom in nine of ten, but about one magnetic run in fifty ended in another state."}, "notes": ["A learned potential took the relaxation's first steps, and DFT finished it. No distortion of lower symmetry was looked for, except any that an order of spins or orbitals brings, so the crystal may be unstable against one.", "The values with spin–orbit coupling rest on a further run, with no atom moved. All the others leave it out.", "The hull is built from a list of measured and predicted phases of these elements, in the same method. Most of those were relaxed by a learned potential and then loosely by DFT, which in a few left the potential's cell as it was.", "In our tests the cohesive energies of 22 transition metals missed by 0.4 eV per atom on average, and a compound carries its elements' errors in proportion.", "The states at the Fermi level are averaged over about 0.1 eV.", "A label such as Pd1 counts that element's sites, in the structure's order.", "The formation energy is relative to ω-Zr (lower in r²SCAN than its usual form), fcc Pd (ferromagnetic in r²SCAN, unlike the real metal; the moments lower that metal by about 10 meV per Pd atom) and fcc Pt.", "Our list of phases has no other structure of this formula, so none was compared."], "values": {"formation_energy_eV_per_atom": -0.457, "energy_above_hull_meV_per_atom": 61, "cohesive_energy_eV_per_atom": 4.95, "band_gap_eV": 0.0, "states_at_fermi_level_per_eV_per_atom": 0.79, "unenhanced_sommerfeld_coefficient_mJ_per_K2_per_mol_of_atoms": 1.85, "density_g_per_cm3": 12.37, "volume_Å3_per_atom": 15.52, "magnetic_order": "none", "formation_energy_with_spin_orbit_eV_per_atom": -0.455, "band_gap_with_spin_orbit_eV": 0.0, "states_at_fermi_level_with_spin_orbit_per_eV_per_atom": 0.85, "dimensions_of_bonding": 3, "is_polar": false, "nearest_neighbours_Å": {"Pd–Pd": 2.78, "Pd–Pt": 2.78, "Zr–Pd": 2.78}, "neighbours": {"Zr": "12 Pd (4 at 2.78 and 8 at 2.81 Å) [cuboctahedron]", "Pd1": "2 Zr at 2.78 Å, 2 Pt at 2.78 Å and 8 Pd at 2.81 Å [cuboctahedron]", "Pd2": "8 Pd (2 at 2.78, 2 at 2.79 and 4 at 2.81 Å), 2 Pt at 2.81 Å and 2 Zr at 2.81 Å [cuboctahedron]", "Pt": "12 Pd (4 at 2.78 and 8 at 2.81 Å) [cuboctahedron]"}, "shortest_distances_of_other_pairs_Å": {"Zr–Pt": 3.94}, "lowest_mixture_of_other_formulas": [{"formula": "ZrPd8", "space_group": "I4/mmm", "share_of_atoms": 0.675, "formation_energy_eV_per_atom": -0.439, "structure_is_by_analogy": true}, {"formula": "ZrPd6Pt2", "space_group": "P4_2/mnm", "share_of_atoms": 0.225, "formation_energy_eV_per_atom": -0.483, "structure_is_by_analogy": true}, {"formula": "ZrPt3", "space_group": "P6_3/mmc", "share_of_atoms": 0.1, "formation_energy_eV_per_atom": -1.119, "structure_is_from": "the Materials Project"}], "energy_above_that_mixture_meV_per_atom": 61}, "structure": {"cell": {"a": 5.57, "c": 4.003}, "sites": [["Zr", "1a", 0, 0, 0], ["Pd", "2f", 0, 0.5, 0], ["Pd", "4k", 0.2504, 0.2504, 0.5], ["Pt", "1c", 0.5, 0.5, 0]], "relaxed_in": "r²SCAN", "before_relaxation": {"source": "a calculated one from the Alexandria database", "space_group": "P4/mmm", "cell": {"a": 5.635, "c": 4.026}, "sites": [["Zr", "1a", 0, 0, 0], ["Pd", "2f", 0, 0.5, 0], ["Pd", "4k", 0.2506, 0.2506, 0.5], ["Pt", "1c", 0.5, 0.5, 0]]}}, "notes_on_the_results": {"notes": ["No lower state came from starting with parallel or opposed spins."]}, "run_times": {"relaxation_and_ground_state": ["The learned potential PET-MAD, first guess at the structure, which DFT may not use (8 atoms): 12 s on 4 vCPUs (AMD EPYC).", "r²SCAN single point, 20 runs: from 7 s (8 atoms, 250 k-points, light settings) to 40 s (8 atoms, 250 k-points, spin-polarised, light settings) on 4 vCPUs (Intel Xeon), summing to 6.7 min.", "r²SCAN single point (16 atoms, 160 k-points, spin-polarised, light settings): 9 s on 16 vCPUs (AMD EPYC).", "r²SCAN relaxation (8 atoms, 300 k-points, 6 steps): 22 s on 4 vCPUs (Intel Xeon).", "r²SCAN single point with band energies (8 atoms, 350 k-points, bands at 165 k-points): 36 s on 4 vCPUs (Intel Xeon).", "r²SCAN single point with density of states (8 atoms, 224 k-points, 1,792-point k-mesh for the density of states): 24 s on 4 vCPUs (Intel Xeon).", "r²SCAN+SOC single point with density of states (8 atoms, 224 k-points, 1,792-point k-mesh for the density of states): 30 s on 16 vCPUs (Intel Xeon).", "Together these used 43 vCPU-minutes."]}}